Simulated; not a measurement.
{"formula": "GdRu2", "space_group": "P6_3/mmc", "property": "electric field gradients and quadrupole couplings", "method": {"name": "r²SCAN", "program": "dft", "known_error": "In our tests on 74 crystals, none a known magnet or with a U, 83 quadrupole couplings lay typically 10% from the measured ones, but small ones can be far off, and in four salts with nearly degenerate d orbitals Fe's Mössbauer splittings were mostly 1.6 to 3 times too large."}, "notes": ["The gradients are for atoms at rest. Vzz is the tensor's principal value of largest size. A coupling is the size of eQVzz/h, for the isotope's tabulated quadrupole moment Q (Stone, IAEA, INDC(NDS)-0833, 2021). A site's number counts its element's sites in the structure's order.", "Spin–orbit coupling is left out, which can move the gradients at and beside Gd. In our tests it moved some heavy elements' by next to nothing, and Bi's in Bi₂Se₃ by over half.", "The gradient at Gd is less sure than the known error says: in our tests on three metals, Gd's was 0.4 to 1.6 times the measured one.", "The gradients are those of the magnetic state, whose order, uneven filling of the orbitals or slight distortion can give a site a gradient or an asymmetry that the structure's symmetry forbids. Where it makes a site's atoms differ, the largest is given. An NQR line leaves out the hyperfine field of that order, which would split it.", "The remaining notes are on the crystal's structure and ground state.", "r²SCAN can give a metal moments that are too large, or that the real one lacks, and can choose the wrong order."], "caution": "Some of these results are doubtful; see the notes after them.", "structure": {"cell": {"a": 5.271, "c": 8.928}, "sites": [["Gd", "4f", "1/3", "2/3", 0.0665], ["Ru", "2a", 0, 0, 0], ["Ru", "6h", 0.83, 0.66, 0.25]], "relaxed_in": "r²SCAN", "starting_structure": "a calculated one from the Open Quantum Materials Database"}, "values": {"sites": {"Gd": {"Vzz_1e21_V_per_m2": -1.3, "asymmetry": 0.0, "Vzz_axis": "along c (towards a neighbouring Gd)", "isotope": "155Gd", "quadrupole_coupling_size_MHz": 40.0, "highest_NQR_line_MHz": 20.0}, "Ru1": {"Vzz_1e21_V_per_m2": -5.49, "asymmetry": 0.0, "isotope": "101Ru", "quadrupole_coupling_size_MHz": 61.0, "highest_NQR_line_MHz": 18.3}, "Ru2": {"Vzz_1e21_V_per_m2": -1.76, "asymmetry": 0.15, "isotope": "101Ru", "quadrupole_coupling_size_MHz": 19.5, "highest_NQR_line_MHz": 5.83}}}, "ground_state": {"method": "r²SCAN", "program": "dft", "energy_above_hull_meV_per_atom": 0, "magnetic_order": "ferrimagnetic"}, "notes_on_the_results": {"notes": ["At Ru1 and Ru2, a coarser mesh of k-points may change the gradient by up to a quarter, or by 0.04 × 10²¹ V/m² where it is small.", "The remaining notes are on the crystal's structure and ground state.", "Learned potentials relaxed some other structures of this formula and put them higher, and DFT didn't calculate them, so one may still be lower."]}, "run_times": {"this_property": ["r²SCAN single point with electric field gradients, 2 runs (12 atoms, spin-polarised): 42 s (600 k-points) and 56 s (1,008 k-points) on 16 vCPUs (AMD EPYC)."]}}